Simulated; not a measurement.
{"formula": "Ag2SnGeS4", "space_group": "Pmn2_1", "property": "point defect", "of": {"defect": "Sb on Ge's site"}, "method": {"name": "r²SCAN supercell at one k-point, searched from several starting structures in PBEsol, corrected for its size, and set against HSE06's band edges", "program": "VASP 6.6.1, with our DFT code for the band edges and the permittivity, and pydefect 0.10.1 for the correction"}, "notes": ["Charges from +1 to −1 were calculated, in a supercell of 64 atoms whose images lie 12.5 Å apart. There, at one mean-value k-point, away from Γ, VASP relaxed twelve defect structures with PBEsol, and then, with r²SCAN, the best at each charge that the defect held. A relaxation stops, often at its first step in the second functional, once it is predicted to gain under 4 meV more in the first or 8 meV in the second, and that gain is counted. One that runs out of steps may have up to 50 meV left. The size correction (after Kumagai and Oba) uses a static permittivity of 10 to 25 by axis.", "Only the nearest neighbours are listed, so longer bonds may be left out.", "The remaining notes are on the crystal's structure and ground state.", "r²SCAN puts Cu's and Ag's filled d levels too high, so such a compound's gap is typically 0.6 to 1.1 eV too narrow, and can close."], "values": {"host_band_gap_eV": 2.19, "stable_charges": [1, -1], "transition_levels": [{"charges": "+1/-1", "above_valence_band_eV": 1.19, "below_conduction_band_eV": 1.01}], "formation_energy_with_fermi_level_at_valence_band_top_eV": {"+1": 0.04, "0": 1.33, "-1": 2.42}, "formation_energy_with_fermi_level_in_mid_gap_eV": 1.14, "growth_for_these_energies": {"favours_the_defect": "most", "chemical_potentials_from_elements_at_0_K_eV": {"Sb": -0.04, "Ge": -0.28}, "in_equilibrium_with": ["the phases into which the crystal would decompose, in its place", "solid SnS from the Materials Project", "solid Ag₂GeS₃ from our own calculations", "solid Sn₂S₃ from the Materials Project", "solid Ag₈GeS₆ from the Materials Project", "solid AgSbS₂ from the Materials Project"]}, "capture_of_a_carrier": {"charge_before": 0, "captures": "electron", "zero_phonon_line_eV": 1.11, "relaxation_energy_eV": 0.65, "mean_phonon_energy_meV": 14, "huang_rhys_factor": 44.9, "classical_barrier_to_nonradiative_capture_eV": 0.08, "emission_peak_if_radiative_eV": 0.46, "emission_width_at_300_K_eV": 0.44}}, "structure": {"cell": {"a": 9.177, "b": 6.549, "c": 6.229}, "sites": [["Ag", "4b", 0.2464, 0.2007, 0], ["Sn", "2a", 0, 0.7357, 0.0324], ["Ge", "2a", 0, 0.3385, 0.4964], ["S", "2a", 0, 0.347, 0.1324], ["S", "2a", 0, 0.663, 0.6123], ["S", "4b", 0.2037, 0.1863, 0.5945]], "relaxed_in": "r²SCAN", "starting_structure": "a calculated one from the Alexandria database"}, "ground_state": {"method": "r²SCAN", "program": "our DFT code", "energy_above_hull_meV_per_atom": 11, "magnetic_order": "none"}, "notes_on_the_results": {"notes": ["Aligned by the mean electrostatic potential, HSE06's valence-band top lies 0.27 eV below r²SCAN's, and its conduction-band bottom 0.15 eV above r²SCAN's, whose gap is 1.77 eV with the supercell's settings. These values leave out spin–orbit coupling, which narrows the ground state's gap by 0.02 eV. Unless it is said below, a deep level stays put while those edges move, so its depth changes by that edge's shift.", "The level (+1/−1) takes more than one electron at once (negative U), and there the charge 0 lies 0.10 eV higher.", "At a charge of +1, it has 4 S at 2.46 to 2.51 Å, where Ge had 4 S at 2.21 to 2.27 Å, and lies 0.3 Å off the site. At a charge of −1, it has 3 S at 2.46 Å, where Ge had 4 S at 2.21 to 2.27 Å (of which 1 S is now 3.14 Å away), and lies 0.3 Å off the site, and one S atom has moved 1.1 Å away from the defect's site.", "These energies put the crystal 11 meV per atom above its competing phases of other formulas, which is within the functional's error, so it is taken as level with them, which narrows the chemical potentials' range or fixes them.", "At a charge of 0 the defect can capture an electron from the conduction-band bottom, which frees 1.11 eV. The atoms then move, by 13.5 amu^½ Å in mass-weighted distance, and give 0.65 eV to phonons, so the emission peaks at 0.46 eV. Of that relaxation, 0.07 eV is the correction for the cell's size, mostly for the ions' polarisation beyond it. The motion and its forces are only those within the cell. By the forces that set off that motion, the phonons' mean energy is 14 meV, and so the Huang–Rhys factor is 45. That makes the band 0.23 eV wide at half its height in the cold, and 0.44 eV at 300 K. The two states' parabolas cross 0.08 eV up, which is the classical barrier to capture without light. Any error in HSE06's gap passes into these energies. This capture is at the level (0/−1), 1.08 eV above the valence-band top and 1.11 eV below the conduction-band bottom. That isn't among the levels above, since the state at a charge of 0 misses being stable by 0.10 eV where it comes nearest. In that state, with one unpaired electron and 76% of the atoms' spin on four S, two Sn and one Sb, it has 4 S at 2.50 to 2.54 Å, where Ge had 4 S at 2.21 to 2.27 Å, and lies 0.3 Å off the site. Stiff modes rule the phonons' mean energy, so the Huang–Rhys factor is a lower bound. In our tests in GaN, this method's emission peaks were 0.15 to 0.9 eV too low."], "on_the_method": {"known_error": "Twenty donors' levels were 0.15 eV from measured ones on average, but the seven deeper than 0.1 eV were 0.4 off and the worst 1.4; formation energies were 0.5 eV off for Schottky and Frenkel pairs, nearly all in halides, and a like calculation of neutral oxygen vacancies was 0.8 eV off."}}, "run_times": {"this_property": ["Our DFT code, r²SCAN single point (16 atoms, 24 k-points): 12 s on 4 vCPUs (AMD EPYC).", "Our DFT code, HSE06 single point with band energies (16 atoms, 24 k-points, bands at 9 k-points): 3.4 min on 16 vCPUs (AMD EPYC).", "Our DFT code, r²SCAN single point with band energies (16 atoms, 64 k-points, bands at 4 k-points): 21 s on 4 vCPUs (Intel Xeon).", "Our DFT code, r²SCAN DFPT Γ-point phonons, permittivity and Born charges with their ground state (16 atoms, 36 k-points, 567-point k-mesh for the density and further k-points of its own for the field's response): 5.6 min on 16 vCPUs (AMD EPYC).", "pydefect, finite-size charge corrections, 13 runs: 2 to 3 s each on 4 vCPUs (AMD EPYC), summing to 28 s.", "Its runs, timed or not, include those on the perfect crystal, and any on an element, but not those behind its hull of competing phases."]}}